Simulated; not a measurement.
{"formula": "NaAuSe2", "space_group": "P2_1/c", "property": "orbital make-up of the electronic states", "method": {"name": "r²SCAN, with Löwdin's projections of the states", "program": "our DFT code", "known_error": "In our tests on 61 crystals, our DFT code and VASP agreed within 0.05 eV on a centre and 1 point on a share nine times in ten, but another choice of orbitals often changes a share by 10 to 60% of itself, and typically moves a centre by 0.1 eV, or by 0.3 for an early metal's d and 0.7 for a metal's p."}, "notes": ["Our DFT code projects the states on free atoms' orbitals, made orthogonal by Löwdin's method, and our own script averages over energy, so counts and shares are approximate.", "A shell's centre is the mean energy of the middle 80% of its filled states, over all its element's atoms, and its marks are the means around their 10% and 90% points. Its count includes its share of the bonds, so a formally empty shell has one too.", "Energies are from the valence-band top, and states are counted down to −12 eV, or −17 for Se 4p. A shell may have gaps between its marks, so its centre is a mean and needn't be a level. Weight in a distant band can pull a mark far out, and the centre too.", "The shares of the highest filled and the lowest empty state are means over any states that are degenerate with them. Those within 0.3 eV can differ, since a flatter band nearby can outweigh that state.", "The rest of the states lies in shells that aren't named, such as most elements' outer s, or in no orbital, as between the atoms. Most metals' empty p shells aren't projected on, so their neighbours' counts and shares take in part of that weight.", "These states are calculated without spin–orbit coupling, which would split Au 5d and Se 4p.", "The remaining notes are on the crystal's structure and ground state.", "The gap in r²SCAN is typically 20 to 30% too narrow, by our tests."], "caution": "The crystal's structure or ground state is in some doubt; see the notes after the results.", "values": {"filled_shells": {"Au 5d": {"electrons_per_atom": 9.2, "centre_eV": -4.12, "lower_mark_eV": -5.6, "upper_mark_eV": -2.2}, "Se 4p": {"electrons_per_atom": 4.7, "centre_eV": -2.07, "lower_mark_eV": -5.3, "upper_mark_eV": -0.4}}, "shares_within_0.3_eV_of_the_valence_band_top_percent": {"Se 4p": 88, "Au 5d": 10, "the rest": 2}, "shares_within_0.3_eV_of_the_conduction_band_bottom_percent": {"Se 4p": 68, "Au 5d": 22, "the rest": 10}, "shares_of_the_highest_filled_state_percent": {"Se 4p": 91, "Au 5d": 8, "the rest": 1}, "shares_of_the_lowest_empty_state_percent": {"Se 4p": 66, "Au 5d": 23, "the rest": 11}}, "structure": {"cell": {"a": 7.006, "b": 8.467, "c": 6.78, "beta": 104.84}, "sites": [["Na", "4e", 0.23, 0.1317, 0.012], ["Au", "4e", 0.2831, 0.6311, 0.9937], ["Se", "4e", 0.0855, 0.6695, 0.253], ["Se", "4e", 0.4811, 0.0765, 0.7138]], "relaxed_in": "r²SCAN", "starting_structure": "a measured one from the Crystallography Open Database"}, "ground_state": {"method": "r²SCAN", "program": "our DFT code", "energy_above_hull_meV_per_atom": 0, "magnetic_order": "none"}, "notes_on_the_results": {"notes": ["The remaining notes are on the crystal's structure and ground state.", "Learned potentials relaxed some other structures of this formula and put them higher, and DFT didn't calculate them, so one may still be lower."]}, "run_times": {"this_property": ["Our DFT code, r²SCAN single point with density of states (16 atoms, 48 k-points, 504-point k-mesh for the density of states): 51 s on 16 vCPUs (AMD EPYC)."]}}